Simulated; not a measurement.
{"formula": "KPb2Cl5", "space_group": "P2_1/c", "property": "lattice thermal conductivity", "of": {"temperature_K": 600}, "method": {"name": "the phonons' Boltzmann equation with three-phonon, four-phonon and isotope scattering, and wave-like tunnelling between branches, on forces from r²SCAN+rVV10", "program": "The DFT code, phono3py 4.13 and FourPhonon 1.3, with our own scripts for the force constants", "known_error": "In our tests near 300 K, some in PBEsol, crystals that were too anharmonic for this method or had imaginary modes came out at 0.3 to 4 times the measured value."}, "notes": ["An element's sites are numbered in the order in which the structure lists them.", "Wavevectors q are in the reciprocal axes of the conventional cell.", "The vibrations are calculated without spin–orbit coupling, which can shift them with such heavy atoms.", "The remaining notes are on the crystal's structure and ground state.", "Without spin–orbit coupling, the gap in r²SCAN+rVV10 of a halide of Tl or Pb is typically about 10% too narrow.", "With spin–orbit coupling a gap in r²SCAN+rVV10 is usually too narrow, so it needn't be nearer the real one than the gap without."], "caution": "Some of these results are doubtful; see the notes after them.", "structure": {"cell": {"a": 8.811, "b": 7.871, "c": 12.409, "beta": 89.99}, "sites": [["K", "4e", 0.0089, 0.0514, 0.3302], ["Pb", "4e", 0.2449, 0.5689, 0.4931], ["Pb", "4e", 0.4934, 0.5123, 0.1752], ["Cl", "4e", 0.0422, 0.1787, 0.0843], ["Cl", "4e", 0.2638, 0.689, 0.7222], ["Cl", "4e", 0.2701, 0.1558, 0.8112], ["Cl", "4e", 0.2747, 0.5386, 0.9988], ["Cl", "4e", 0.4571, 0.1671, 0.0978]], "relaxed_in": "r²SCAN+rVV10", "starting_structure": "a calculated one from the Materials Project"}, "values": {"conductivity_W_per_m_K": null}, "ground_state": {"method": "r²SCAN+rVV10", "program": "dft", "energy_above_hull_meV_per_atom": 0, "magnetic_order": "none"}, "notes_on_the_results": {"notes": ["The conductivity isn't settled, since in displacements as large as thermal motion's at 600 K the cubic forces are 35.7% of the harmonic ones, and we trust force constants of the lattice at rest only up to 30%. The fitted force constants give no imaginary phonon.", "Its phonons' widths are on average 25.1% of their frequencies, counting none as over 100%, where we trust this perturbation theory only up to 8%. Without four-phonon scattering, whose calculated rates are unsure once they are so high, the mean width would be 16.5%. The solution itself came to 0.36 W/(m K), as a mean over directions. That and the figures below may be far off, and count as no values. In our tests, crystals that were too anharmonic mostly came out at 0.4 to 0.9 times their measured conductivities, but CuI at 4 times. The force constants were fitted to the forces in 70 randomly displaced supercells, with Born charges found by perturbation theory with r²SCAN.", "By direction, the solution came to 0.33 W/(m K) along a, 0.35 along b and 0.39 along c.", "The heat capacity is 1.53 MJ/(m³ K). In displacements as large as classical thermal motion's, the cubic forces are 36% of the harmonic ones. The strongest bonds set that figure, which says little of a loosely held atom. Over all the modes, most of which carry little heat, the phonons' widths are on average 25.1% of their frequencies, and would be 16.5% without four-phonon scattering. Four-phonon collisions make 24% of the scattering of those that carry the heat.", "Half of the heat is carried by phonons below 19 cm⁻¹, and nine tenths below 73, in a spectrum that reaches 230. Half is carried by free paths of over 4.5 nm, in modes that hold 0.41% of the heat capacity. Half is carried by phonons that are faster than 1.4 km/s, and half by those that live longer than 3.1 ps. These medians follow whichever modes still carry the heat, so more scattering can raise them.", "By frequency, in steps of 20 cm⁻¹ from zero, the shares of the heat are 51, 30, 7, 3, 1, 2 and 2%, with 5% above 140. By branch, counted from the lowest at each wavevector, the first 6 carry 32, 27, 16, 3, 2 and 0%, and the other 90 together 20%.", "These are the 8 modes with the largest shares of the heat on this mesh of 175 wavevectors, each with its number of equivalent wavevectors, its frequency, speed and lifetime, and their joint share: branch 3 at q = (0, 0, 1/5), ×2, 16 cm⁻¹, 2.8 km/s, 9.5 ps, 6.5%; branch 1 at q = (0, 0, 1/5), ×2, 9 cm⁻¹, 1.6 km/s, 16 ps, 3.6%; branch 2 at q = (0, 0, 1/5), ×2, 9 cm⁻¹, 1.7 km/s, 13 ps, 3.2%; branch 1 at q = (0, 1/7, 0), ×2, 10 cm⁻¹, 1.6 km/s, 11 ps, 2.8%; branch 1 at q = (1/5, 1/7, 0), ×4, 14 cm⁻¹, 1.4 km/s, 6.4 ps, 2.8%; branch 2 at q = (0, 1/7, 0), ×2, 11 cm⁻¹, 1.9 km/s, 7.8 ps, 2.8%; branch 2 at q = (0, 1/7, 1/5), ×4, 14 cm⁻¹, 1.7 km/s, 5.2 ps, 2.7%; branch 1 at q = (1/5, 0, 0), ×2, 12 cm⁻¹, 1.6 km/s, 6.9 ps, 2.3%. The modes nearest Γ also stand for the longer waves that the mesh misses, so their shares, and those of the lowest frequencies, depend on the mesh. The four-phonon rates are sampled at random, so the lifetime and share of a mode that is scattered mostly that way can be far off.", "It would be 9% higher without four-phonon scattering, the same with one isotope of each element, and the same by relaxation times, which treat every collision as resisting the flow. Tunnelling between modes gives 74% of it, or 0.26 W/(m K), which is left out of the shares of the heat above. Our own correction for the longest sound waves, which phono3py's mesh samples poorly, gives 5% of the conductivity. In grains of 100 nm, whose walls scatter every phonon, it is 0.35 W/(m K), or 97% as much. That includes 0.26 W/(m K) of tunnelling, which was calculated again with the walls' scattering added to the modes' widths. Of the heat in those grains, tunnelling aside, half is carried below 21 cm⁻¹ and nine tenths below 86, and the lowest three branches carry 73%. With tunnelling, the conductivity within such a grain is 0.33 W/(m K) along a, 0.34 along b and 0.38 along c. Tunnelling isn't calculated again for the mean values without four-phonon scattering and with one isotope of each element, but is held at 0.26 W/(m K).", "By the fitted force constants, the lowest optical mode at Γ is 31 cm⁻¹, with 94% of its kinetic energy on Pb (83% on Pb2 and 12% on Pb1); and the lowest mode of the waves that double the cell, at q = (0, 0, 1/2), is 21 cm⁻¹, with 74% of its kinetic energy on Pb (39% on Pb2 and 35% on Pb1) and 21% on Cl. Under 40 cm⁻¹ the fit can be off by tens of cm⁻¹, and can hide a weak instability. A mode can be low because its atoms are heavy, so these shares needn't show which atom is held most loosely.", "At 600 K its phonons are strongly damped. Heat then also shifts their frequencies, which is left out, and can change the value by a third or more.", "A separate calculation of its harmonic spectrum, by frozen waves, found no imaginary mode at its own wavevectors.", "The remaining notes are on the crystal's structure and ground state.", "The ground state's band edges weren't searched for again with spin–orbit coupling, so its gap with that may be too wide."]}, "run_times": {"this_property": ["Drawing of randomly displaced supercells: 5 s on 4 vCPUs (Intel Xeon).", "r²SCAN+rVV10 single point, 74 runs: from 9 s (96 atoms, 1 k-point) to 56 s (160 atoms, 2 k-points) on 16 vCPUs, summing to 29 min.", "r²SCAN DFPT permittivity and Born charges with their ground state (32 atoms, 18 k-points, further k-points of its own for the field's response): 40 s on 16 vCPUs (Intel Xeon).", "phono3py and FourPhonon, phonon Boltzmann transport with three-phonon scattering and randomly sampled four-phonon processes, after a fit of force constants to given forces (32 atoms, 175 three-phonon q-points): 10 min on 16 vCPUs (AMD EPYC).", "Together these used 11 vCPU-hours."]}}